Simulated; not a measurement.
{"formula": "K4NaPu3O12", "space_group": "C2/m", "property": "electric field gradients and quadrupole couplings", "method": {"name": "r²SCAN+U (U = 1 eV on Pu)", "program": "dft", "known_error": "In our tests on 74 crystals, none a known magnet or with a U, 83 quadrupole couplings lay typically 10% from the measured ones, but small ones can be far off, and in four salts with nearly degenerate d orbitals Fe's Mössbauer splittings were mostly 1.6 to 3 times too large."}, "notes": ["The gradients are for atoms at rest. Vzz is the tensor's principal value of largest size. A coupling is the size of eQVzz/h, for the isotope's tabulated quadrupole moment Q (Stone, IAEA, INDC(NDS)-0833, 2021). A site's number counts its element's sites in the structure's order.", "Spin–orbit coupling is left out, which can move the gradients at and beside Pu. In our tests it moved some heavy elements' by next to nothing, and Bi's in Bi₂Se₃ by over half.", "The gradients are those of the magnetic state, whose order, uneven filling of the orbitals or slight distortion can give a site a gradient or an asymmetry that the structure's symmetry forbids. Where it makes a site's atoms differ, the largest is given. An NQR line leaves out the hyperfine field of that order, which would split it.", "The remaining notes are on the crystal's structure and ground state.", "With spin–orbit coupling a gap in r²SCAN+U is usually too narrow, so it needn't be nearer the real one than the gap without.", "r²SCAN+U can choose the wrong magnetic order, or give one to a crystal that really has none.", "With a U, an order of the f orbitals can distort a crystal far more than it really does."], "caution": "Some of these results are doubtful; see the notes after them.", "values": {"sites": {"K1": {"Vzz_1e21_V_per_m2": 0.81, "asymmetry": 0.81, "isotope": "39K", "quadrupole_coupling_size_MHz": 1.18, "highest_NQR_line_MHz": 0.653}, "K2": {"Vzz_1e21_V_per_m2": 1.15, "asymmetry": 0.21, "isotope": "39K", "quadrupole_coupling_size_MHz": 1.68, "highest_NQR_line_MHz": 0.844}, "K3": {"Vzz_1e21_V_per_m2": 0.91, "asymmetry": 0.52, "isotope": "39K", "quadrupole_coupling_size_MHz": 1.32, "highest_NQR_line_MHz": 0.691}, "Na": {"Vzz_1e21_V_per_m2": -0.122, "asymmetry": 0.01, "Vzz_axis": "along a (towards a neighbouring O)", "isotope": "23Na", "quadrupole_coupling_size_MHz": 0.308, "highest_NQR_line_MHz": 0.154}, "Pu1": {"Vzz_1e21_V_per_m2": null}, "Pu2": {"Vzz_1e21_V_per_m2": null}, "O1": {"Vzz_1e21_V_per_m2": 4.26, "asymmetry": 0.03, "isotope": "17O", "quadrupole_coupling_size_MHz": 2.63, "highest_NQR_line_MHz": 0.79}, "O2": {"Vzz_1e21_V_per_m2": 5.83, "asymmetry": 0.0, "isotope": "17O", "quadrupole_coupling_size_MHz": 3.61, "highest_NQR_line_MHz": 1.08}, "O3": {"Vzz_1e21_V_per_m2": 5.33, "asymmetry": 0.22, "isotope": "17O", "quadrupole_coupling_size_MHz": 3.3, "highest_NQR_line_MHz": 0.98}, "O4": {"Vzz_1e21_V_per_m2": 4.81, "asymmetry": 0.16, "isotope": "17O", "quadrupole_coupling_size_MHz": 2.98, "highest_NQR_line_MHz": 0.889}}}, "structure": {"cell": {"a": 8.533, "b": 12.061, "c": 7.379, "beta": 125.12}, "sites": [["K", "2a", 0, 0, 0], ["K", "2b", 0, 0.5, 0], ["K", "4f", 0.25, 0.25, 0.5], ["Na", "2c", 0, 0, 0.5], ["Pu", "2d", 0, 0.5, 0.5], ["Pu", "4e", 0.25, 0.25, 0], ["O", "4g", 0, 0.257, 0], ["O", "4i", 0.2884, 0, 0.514], ["O", "8j", 0.1288, 0.3791, 0.7412], ["O", "8j", 0.1328, 0.1418, 0.7832]], "relaxed_in": "r²SCAN+U (U = 1 eV on Pu)", "starting_structure": "a calculated one from the Alexandria database"}, "ground_state": {"method": "r²SCAN+U", "program": "dft", "energy_above_hull_meV_per_atom": 0, "magnetic_order": "ferrimagnetic"}, "notes_on_the_results": {"notes": ["In 10²¹ V/m², Vzz comes out as +90.8 (asymmetry 0.00) at Pu1 and +88.2 (asymmetry 0.20) at Pu2. That isn't given as a value, since the f shell may be partly filled, and this calculation can't be relied on for which of its orbitals are filled.", "Where the asymmetry is near 1, Vzz's sign and axis say little.", "The remaining notes are on the crystal's structure and ground state.", "The crystal's relaxation began in space group Im-3m with 20 atoms in the primitive cell, and didn't keep that symmetry.", "The ground state's moments on plutonium are the spins alone, without the orbital moments that spin–orbit coupling brings. The real moments on plutonium, and their order, may be quite different, or they may vanish.", "The electrons with a U may settle in several states, and this is the lowest that a search found in this cell."]}, "run_times": {"this_property": ["r²SCAN+U single point with electric field gradients (20 atoms, 120 k-points, spin-polarised): 57 s on 16 vCPUs (Intel Xeon)."]}}